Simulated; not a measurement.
{"formula": "Ca2MnCrO6", "space_group": "P-1", "property": "pair of antisites", "of": {"defect": "Cr and Mn on each other's sites", "charge": 0}, "method": {"name": "r²SCAN+U (U = 1.7 eV on Mn and 1 eV on Cr) supercell, relaxed in a fixed cell", "program": "dft", "known_error": "It wasn't checked against measurement; in our tests larger cells changed it by up to 0.52 eV, and may change it by more where the two atoms aren't neighbours or leave their sites."}, "notes": ["Two nearby atoms of unlike elements, from among Ca, Cr and Mn, were exchanged in a ferrimagnetic supercell of 80 atoms that repeats every 10.5 Å, and all atoms were relaxed in the fixed cell.", "Only the neutral defect was calculated, though in a crystal with a gap a charged one may cost less.", "An element's sites are numbered in the order in which the structure lists them.", "The remaining notes are on the crystal's structure and ground state.", "In our tests on oxides, the gap in r²SCAN with a U missed measured ones by 0.5 eV on average, and was about as often too wide as too narrow.", "r²SCAN+U can choose the wrong magnetic order, or give one to a crystal that really has none.", "With a U, an order of the d orbitals can distort a crystal far more than it really does."], "caution": "Some of these results are doubtful; see the notes after them.", "values": {"energy_to_exchange_two_nearby_atoms_eV": -0.01}, "structure": {"cell": {"a": 5.269, "b": 5.326, "c": 7.411, "alpha": 90.12, "beta": 90.13, "gamma": 90.14}, "sites": [["Ca", "2i", 0.0062, 0.5397, 0.2511], ["Ca", "2i", 0.4907, 0.0389, 0.2518], ["Mn", "1a", 0, 0, 0], ["Mn", "1b", 0, 0, 0.5], ["Cr", "1e", 0.5, 0.5, 0], ["Cr", "1h", 0.5, 0.5, 0.5], ["O", "2i", 0.0734, 0.0167, 0.7504], ["O", "2i", 0.2074, 0.2866, 0.0406], ["O", "2i", 0.2115, 0.2887, 0.4654], ["O", "2i", 0.284, 0.7916, 0.464], ["O", "2i", 0.2921, 0.7889, 0.034], ["O", "2i", 0.4362, 0.5109, 0.7495]], "relaxed_in": "r²SCAN+U (U = 1.7 eV on Mn and 1 eV on Cr)", "starting_structure": "a calculated one from the Open Quantum Materials Database"}, "ground_state": {"method": "r²SCAN+U", "program": "dft", "energy_above_hull_meV_per_atom": 35, "magnetic_order": "ferrimagnetic"}, "notes_on_the_results": {"notes": ["The cheapest pair is Cr1–Mn2 (5.26 Å), whose exchange takes −0.01 eV. Since that is below zero, the crystal is lower with some atoms exchanged than in this order.", "The mean distance to the atoms that were nearest to each site goes from 1.91 to 1.90 Å with Mn on Cr1's site (6 O) and from 1.90 to 1.91 Å with Cr on Mn2's site (6 O).", "The exchanged atoms' moments: Mn −2.5 μB, against −2.5 on its own site; Cr +1.7 μB, against +1.7 on its own site. Each is counted in a sphere whose size follows the atom's shortest bond, so part of a change can come from that. The crystal's gap in r²SCAN+U is 0.52 eV, and the swap leaves no level deep in it, and no free electrons or holes.", "With a U, electrons can settle in several states. Those beside the swap weren't fully searched, and no start moved an electron between atoms, so a lower state may have been missed.", "A learned potential (PET-OMat) gave DFT its first guesses, and found no other low minimum by pushing the atoms around this pair, leaving aside any in which it goes back. Also relaxed: Cr1–Mn1 (3.74 Å), 0.01 eV higher; Cr2–Mn1 (5.26 Å), 0.01 eV higher; Cr2–Mn1 (5.27 Å), 0.01 eV higher; Cr1–Mn2 (5.27 Å), 0.03 eV higher; Cr2–Mn2 (3.74 Å), 0.05 eV higher. Further pairs were relaxed only with that potential, which puts Ca2–Cr2 (3.41 Å), Ca1–Mn1 (3.42 Å), Ca1–Cr2 (3.25 Å) and 13 more higher, though it can misrank them.", "The remaining notes are on the crystal's structure and ground state.", "The crystal's structure is within 0.1 Å of space group P2_1/m.", "The crystal's relaxation began in space group P2_1/m with 20 atoms in the primitive cell, and didn't keep that symmetry.", "In rougher runs, whose k-points may differ, another magnetic order lies only 0.8 meV per Mn or Cr atom above the one that is given, and has a gap in r²SCAN+U that is about 0.4 eV wider."]}, "run_times": {"this_property": ["The learned potential PET-OMat, relaxations of a supercell with an antisite pair (80 atoms, 22 defect positions): 1.7 min on 16 vCPUs (AMD EPYC).", "r²SCAN+U relaxation in a fixed cell, 7 runs (80 atoms, 3×3×3 k-mesh, spin-polarised): from 2.2 min (5 steps) to 11 min (12 steps) on 16 vCPUs, summing to 33 min.", "r²SCAN+U single point, 21 runs (spin-polarised): from 21 s (20 atoms, 192 k-points) to 8.9 min (80 atoms, 48 k-points) on 16 vCPUs, summing to 54 min.", "Together these used 24 vCPU-hours.", "Its runs, timed or not, include those on the perfect crystal."]}}